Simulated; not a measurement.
{"formula": "Y5Cu2Te", "space_group": "I4/mcm", "property": "vacancy", "of": {"defect": "Y vacancy", "site": ["Y", "4c", 0, 0, 0], "charge": 0}, "method": {"name": "r²SCAN supercell, relaxed in a fixed cell", "program": "dft", "known_error": "In 25 pure metals the vacancy's energy was 0.3 eV from the measured one on average and up to 1.1 eV off; no alloy or metallic compound was checked, and of magnetic compounds only two oxides, whose O vacancies were 0.3 and 0.9 eV too high."}, "notes": ["It is in a supercell of 64 atoms that repeats every 11.3 Å.", "An element's sites are numbered in the order in which the structure lists them.", "The values leave out spin–orbit coupling."], "caution": "Some of these results are doubtful; see the notes after them.", "structure": {"cell": {"a": 7.982, "c": 12.758}, "sites": [["Y", "4c", 0, 0, 0], ["Y", "16l", 0.1532, 0.6532, 0.1384], ["Cu", "8h", 0.3662, 0.8662, 0], ["Te", "4a", 0, 0, 0.25]], "relaxed_in": "r²SCAN", "starting_structure": "a calculated one from the Alexandria database"}, "values": {"formation_energy_with_its_atom_put_in_its_element_eV": 1.1, "the_same_with_no_atom_moved_eV": 1.56, "element_as": "hcp Y (space group P6_3/mmc, ferromagnetic in r²SCAN, unlike the real metal; the moments lower that metal by about 40 meV per Y atom)", "change_of_net_moment_muB": 0.0}, "ground_state": {"method": "r²SCAN", "program": "dft", "energy_above_hull_meV_per_atom": 13, "magnetic_order": "none"}, "notes_on_the_results": {"notes": ["Of the sites that DFT relaxed, the cheapest is Y1.", "Relaxing moves the nearest atoms: 4 Cu by 0.14 Å outwards; 2 Te by 0.04 Å outwards; 8 Y by 0.15 Å inwards.", "A learned potential (PET-OMat) gave DFT its first guesses, and found no other low minimum by pushing the atoms around this vacancy. Also relaxed: Y2, 0.72 eV higher (its largest move is Y's 0.52 Å). That comparison is only on the relaxation's coarser k-points.", "The crystal lies above a mixture that has elemental Y, so Y's chemical potential in it may be above the element's, which would raise the energy by as much."]}, "run_times": {"this_property": ["The learned potential PET-OMat, relaxations of a supercell with a vacancy (63 atoms, 2 defect positions): 33 s on 16 vCPUs (AMD EPYC).", "r²SCAN relaxation in a fixed cell, 4 runs (3×3×3 k-mesh): from 30 s to 2.6 min (both of those: 63 atoms, 4 steps) on 16 vCPUs, summing to 5.8 min.", "r²SCAN single point, 10 runs: from 14 s (16 atoms, 500 k-points) to 21 min (63 atoms, 3×3×3 k-mesh, spin-polarised) on 16 vCPUs, summing to 50 min.", "r²SCAN single point (16 atoms, 108 k-points): 28 s on 4 vCPUs (Intel Xeon).", "Together these used 15 vCPU-hours.", "Its runs, timed or not, include those on the perfect crystal, but not any shared ones behind its element's energy."]}}